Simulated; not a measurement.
{"formula": "BaAu2Si2", "space_group": "Fddd", "property": "relaxed structure and formation energy", "method": {"name": "r²SCAN", "program": "our DFT code", "known_error": "On alloys and other crystals with few anions or none in our tests, it missed measured formation enthalpies by 0.05 eV per atom and volumes by 1.5% on average. Its competing phases and elements may have used any of our builds. Put on one zero, their energies agreed within 0.13 meV per atom in nine of ten, but about one magnetic run in fifty ended in another state."}, "notes": ["A learned potential took the relaxation's first steps, and DFT finished it. No distortion of lower symmetry was looked for, except any that an order of spins or orbitals brings, so the crystal may be unstable against one.", "The values with spin–orbit coupling rest on a further run, with no atom moved. All the others leave it out. In our tests on six compounds, our DFT code and VASP differed by 0.01 eV per atom on average in the coupling's effect on the formation energy.", "The hull is built from a list of measured and predicted phases of these elements, in the same method. Most of those were relaxed by a learned potential and then loosely by DFT, which in a few left the potential's cell as it was.", "In our tests the cohesive energies of 22 transition metals missed by 0.4 eV per atom on average, and a compound carries its elements' errors in proportion.", "The states at the Fermi level are averaged over about 0.1 eV.", "The formation energy is relative to bcc Ba, fcc Au and diamond Si."], "structure": {"origin_choice": 2, "cell": {"a": 6.716, "b": 11.548, "c": 11.858}, "sites": [["Ba", "8a", 0.125, 0.125, 0.125], ["Au", "16f", 0.125, 0.4282, 0.125], ["Si", "16g", 0.125, 0.125, 0.5191]], "relaxed_in": "r²SCAN", "before_relaxation": {"source": "a calculated one from the Alexandria database", "space_group": "Fddd", "origin_choice": 2, "cell": {"a": 6.717, "b": 11.634, "c": 12.013}, "sites": [["Ba", "8a", 0.125, 0.125, 0.125], ["Au", "16f", 0.125, 0.4271, 0.125], ["Si", "16g", 0.125, 0.125, 0.5201]]}}, "values": {"formation_energy_eV_per_atom": -0.494, "energy_above_hull_meV_per_atom": 36, "cohesive_energy_eV_per_atom": 4.14, "band_gap_eV": 0.0, "states_at_fermi_level_per_eV_per_atom": 0.29, "unenhanced_sommerfeld_coefficient_mJ_per_K2_per_mol_of_atoms": 0.68, "density_g_per_cm3": 8.49, "volume_Å3_per_atom": 22.99, "magnetic_order": "none", "formation_energy_with_spin_orbit_eV_per_atom": -0.514, "band_gap_with_spin_orbit_eV": 0.0, "states_at_fermi_level_with_spin_orbit_per_eV_per_atom": 0.28, "dimensions_of_bonding": 3, "is_polar": false, "nearest_neighbours_Å": {"Au–Si": 2.47, "Ba–Au": 3.46}, "neighbours": {"Ba": "6 Au (4 at 3.46 and 2 at 3.50 Å) and 8 Si (4 at 3.58 and 4 at 3.75 Å)", "Au": "4 Si (2 at 2.47 and 2 at 2.60 Å) and 3 Ba (2 at 3.46 and 1 at 3.50 Å)", "Si": "4 Au (2 at 2.47 and 2 at 2.60 Å), 1 Si at 2.51 Å and 4 Ba (2 at 3.58 and 2 at 3.75 Å) [2 more Si at 3.37 Å]"}, "shortest_distances_of_other_pairs_Å": {"Au–Au": 3.58}, "lowest_mixture_of_other_formulas": [{"formula": "BaAu3Si", "space_group": "P4/nmm", "share_of_atoms": 0.578, "formation_energy_eV_per_atom": -0.612, "structure_is_from": "OQMD"}, {"formula": "Ba4Au3Si20", "space_group": "Pm-3n", "share_of_atoms": 0.304, "formation_energy_eV_per_atom": -0.325, "structure_is_from": "the Materials Project"}, {"formula": "Ba2AuSi3", "space_group": "Fddd", "share_of_atoms": 0.118, "formation_energy_eV_per_atom": -0.658, "structure_is_by_analogy": true}], "energy_above_that_mixture_meV_per_atom": 36}, "notes_on_the_results": {"notes": ["Another structure of this formula, one built by analogy with a form of BaAu₂Ge₂, in space group I4/mmm, lies 23 meV per atom above the crystal.", "No lower state came from starting with parallel spins.", "Its electrons could fill whole bands, but these overlap the next by at least 1.13 eV."]}, "run_times": {"relaxation_and_ground_state": ["The learned potential PET-MAD, first guess at the structure, which DFT may not use (10 atoms): 11 s on 4 vCPUs (AMD EPYC).", "Our DFT code, r²SCAN single point, 5 runs (10 atoms): from 10 s (135 k-points, light settings) to 21 s (360 k-points) on 4 vCPUs (AMD EPYC), summing to 82 s.", "Our DFT code, r²SCAN relaxation (10 atoms, 192 k-points, 7 steps): 14 s on 16 vCPUs (AMD EPYC).", "Our DFT code, r²SCAN single point with band energies (10 atoms, 6×6×6 k-mesh, bands at 171 k-points): 9 s on 16 vCPUs (AMD EPYC).", "Our DFT code, r²SCAN single point with density of states (10 atoms, 105 k-points, 840-point k-mesh for the density of states): 12 s on 16 vCPUs (AMD EPYC).", "Our DFT code, r²SCAN+SOC single point with density of states (10 atoms, 105 k-points, 840-point k-mesh for the density of states): 29 s on 16 vCPUs (AMD EPYC).", "Together these used 23 vCPU-minutes."]}}